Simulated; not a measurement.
{"material": "amorphous SiO₂/largely crystalline HfO₂ with an oxide layer of 50% Lu and 50% Nb", "family": "dipole layers between amorphous silica and largely crystalline hafnia", "design": {"dopant": "Nb", "codopant": "Lu", "share": 50}, "added_cations_1e14_per_cm2": {"Lu": 3.63, "Nb": 3.63}, "method": "Learned potentials made this structure. NEP89 quenched the two films, and PET-MAD relaxed them, and then, with every mass set to 25 u, melted the middle of the stack at 5000 K, held it at 3200 K for 4.5 ps, cooled it to 1400 K in 9 ps and then to 100 K, and relaxed it. r²SCAN at 500 eV (PAW, Γ point, dipole correction) then relaxed it for up to 12 steps, towards 0.12 eV/Å. Atoms tagged 0 stayed where the potentials put them, and those tagged 2 moved as one body. The undoped stacks' and crystalline oxides' values were calculated beforehand in the DFT code, with the same PAW files. A threshold shift is the vacuum step of a blank, which is the same stack with a layer of HfO₂, less this stack's.", "check_against_measurements": "This method missed its check: for six elements, differences between mean shifts were 0.32 V off, where 0.25 was allowed and predicting no change gives 0.44. That supports a large change's direction, and not its size. The other quantities are unchecked. No measured shift was compared for Lu. No measured shift was compared for Nb.", "limits": "There is no silicon channel, gate metal or fixed charge, and the layer was put at the interface by hand. The potentials have no explicit long-range electrostatics. PET-MAD's energies favour large dipoles more than r²SCAN's do, so it probably exaggerates differences between layers. The slab's free faces can set its gap. The melt's height is fixed by an assumed volume for each oxide, which the added thickness mostly repeats.", "note": "This is one small glass. Its step scatters from glass to glass by 0.6 to 1.2 V, depending on the layer, so only the mean of many is a prediction. A state's shares are as the DFT code divides it among the atoms, and another division would give other shares.", "zero_of_the_shifts": "The blank only adds HfO₂ to HfO₂, which should shift nothing, yet its vacuum step lies 0.26 ± 0.05 V from that of the stack with no layer, for an unknown cause. So the zero of these shifts is unsure by about that much, and those from the blank were mostly more negative than the measured ones.", "threshold_shift_of_all_cells_V": {"mean": 0.104, "standard_error": 0.074, "cells": 128, "mean_from_the_stack_with_no_layer": 0.369}, "r2SCAN": {"vacuum_step_hafnia_less_silica_eV": -1.265, "slab_gap_eV": 3.266, "highest_filled_state_shares": {"O": 0.91, "Si": 0.01, "Hf": 0.01, "Nb": 0.0, "Lu": 0.06}, "lowest_empty_state_shares": {"O": 0.33, "Si": 0.01, "Hf": 0.01, "Nb": 0.63, "Lu": 0.02}, "threshold_shift_V": 0.249, "largest_force_left_eV_per_angstrom": 0.073, "dopants": {"Lu": {"effective_coordination_number": 5.24, "oxygen_bond_angstrom": 2.194, "share_of_its_oxygens_on_Si": 0.43, "share_of_its_oxygens_on_Hf": 0.52}, "Nb": {"effective_coordination_number": 4.82, "oxygen_bond_angstrom": 1.925, "share_of_its_oxygens_on_Si": 0.35, "share_of_its_oxygens_on_Hf": 0.35}}, "Si_O_Si_bridges": 43, "oxygens_on_one_Si": 11, "O_O_bonds": 0}, "structure_from_the_learned_potentials": {"cell_angstrom": [10.5, 10.5, 29.0], "elements": "O Si O O O Si Si Si Si O O Si O O O O Si O O O O O O Si O Si O O O O O Si O O O O Si O O Si O O Si O Si Si O O O Si Si Si Si O Si Si O Si O O O Si Si O O O O O O O O O O Hf O O O Hf Hf Hf O O O Hf O O O O Hf Hf Hf Hf O Hf Hf O O O O O Hf Hf O O O Hf Hf Hf O O O O O O O Hf O O O O O O O Hf O O Hf Hf Hf O O Hf O O O O Hf O O O O O O Hf O O O Nb O Lu O O Nb O Nb Lu Lu O O O O O O O O O Nb Lu", "tags": "100111011111110000011000110101110111101010111000010100011101000001110001222211122121211111112122112221212221222211121112211212122111221122112212111111111111111111111111", "positions_angstrom": [[3.747, 7.514, 11.06], [4.524, 10.298, 5.672], [1.972, 4.996, 6.218], [3.221, 0.164, 9.505], [3.338, 4.957, 10.822], [2.999, 1.528, 10.354], [3.104, 3.962, 6.788], [10.093, 6.271, 12.063], [4.952, 8.621, 11.171], [1.107, 8.518, 9.954], [8.297, 6.506, 12.404], [0.84, 9.497, 11.191], [4.3, 2.567, 10.052], [7.667, 3.647, 10.656], [4.598, 0.019, 7.31], [3.506, 0.895, 5.009], [0.924, 6.164, 6.684], [7.426, 4.479, 6.065], [9.435, 8.549, 8.382], [5.922, 5.498, 12.304], [4.646, 9.696, 12.326], [1.912, 10.171, 6.614], [0.801, 6.593, 8.253], [9.848, 1.529, 6.016], [10.253, 7.142, 13.51], [6.958, 6.472, 11.495], [3.828, 8.836, 5.448], [9.437, 1.993, 11.58], [4.62, 3.964, 6.121], [2.889, 1.186, 11.972], [1.738, 6.597, 20.021], [10.492, 7.586, 9.24], [3.237, 8.404, 7.967], [8.182, 3.215, 13.348], [6.381, 7.966, 11.55], [1.424, 6.335, 12.055], [1.874, 4.029, 15.177], [7.57, 10.186, 7.266], [9.908, 4.613, 11.954], [2.565, 8.672, 6.492], [1.98, 2.768, 9.879], [9.697, 3.078, 6.423], [8.785, 3.454, 11.824], [7.114, 9.589, 14.254], [5.208, 5.939, 13.693], [2.15, 1.126, 5.892], [9.974, 0.565, 7.33], [9.91, 5.659, 6.3], [6.497, 2.114, 6.653], [3.261, 3.81, 9.706], [7.138, 0.727, 6.082], [9.69, 0.628, 10.82], [8.919, 4.444, 6.771], [8.658, 4.427, 8.39], [4.135, 9.626, 8.595], [7.329, 4.538, 9.315], [5.235, 9.116, 9.636], [2.997, 6.232, 11.711], [6.092, 4.233, 8.268], [0.809, 0.506, 10.504], [2.488, 2.455, 6.788], [8.942, 10.105, 8.148], [6.124, 3.7, 6.724], [1.508, 7.546, 6.01], [8.492, 1.073, 5.237], [7.056, 6.001, 9.952], [8.712, 0.376, 9.567], [9.847, 6.816, 10.503], [3.309, 4.565, 8.254], [6.03, 0.002, 5.136], [0.724, 1.404, 5.159], [3.636, 6.189, 13.267], [3.6, 2.735, 22.173], [5.35, 3.852, 22.454], [0.103, 5.262, 21.972], [5.343, 5.223, 23.923], [8.674, 6.554, 19.439], [8.958, 7.712, 17.704], [5.189, 8.147, 18.419], [7.103, 1.269, 23.564], [7.101, 0.012, 21.982], [0.786, 0.938, 17.573], [1.849, 10.472, 23.936], [5.294, 2.965, 18.646], [7.098, 7.986, 22.165], [5.335, 9.604, 20.157], [6.188, 6.434, 17.783], [9.032, 1.12, 19.528], [1.804, 7.926, 18.424], [6.95, 5.646, 19.905], [0.063, 5.355, 19.724], [1.96, 2.806, 18.512], [3.588, 5.263, 21.973], [6.762, 5.058, 16.505], [8.854, 3.85, 22.457], [8.847, 5.225, 23.924], [9.422, 8.903, 15.948], [1.699, 1.325, 19.972], [8.856, 10.473, 23.934], [5.351, 10.473, 23.937], [5.348, 9.103, 22.464], [3.517, 5.568, 19.864], [3.597, 0.011, 21.98], [3.818, 1.601, 18.63], [0.103, 2.736, 22.175], [3.594, 6.514, 23.558], [1.851, 3.853, 22.461], [0.114, 0.002, 19.81], [0.102, 0.013, 21.976], [0.096, 7.987, 22.168], [5.354, 2.416, 23.984], [1.843, 7.666, 23.988], [0.157, 3.788, 18.354], [1.558, 8.589, 16.307], [10.454, 9.17, 18.245], [3.602, 1.266, 23.564], [1.81, 9.233, 20.256], [7.066, 4.258, 18.432], [8.86, 4.133, 20.337], [1.853, 2.415, 23.991], [5.348, 7.663, 23.986], [9.519, 1.021, 15.351], [5.473, 4.814, 14.832], [7.095, 6.516, 23.553], [5.612, 3.235, 16.719], [7.093, 5.262, 21.968], [3.404, 0.078, 19.856], [8.848, 9.104, 22.46], [0.102, 1.264, 23.564], [0.206, 6.626, 18.009], [5.917, 7.285, 14.289], [7.329, 10.349, 19.82], [7.104, 2.736, 22.17], [8.844, 7.665, 23.985], [3.444, 9.329, 18.337], [1.823, 4.082, 20.287], [1.846, 9.104, 22.461], [3.596, 7.986, 22.174], [3.526, 6.864, 18.218], [1.573, 0.249, 14.715], [1.847, 5.224, 23.934], [8.852, 2.416, 23.991], [5.417, 8.961, 16.501], [0.096, 6.517, 23.558], [2.88, 3.594, 14.0], [1.816, 5.589, 15.483], [9.755, 9.71, 11.694], [2.97, 10.44, 13.421], [1.772, 9.186, 12.445], [4.303, 2.713, 15.178], [3.45, 8.748, 14.347], [8.966, 9.299, 20.445], [0.438, 10.14, 16.245], [3.546, 4.146, 18.47], [9.204, 2.74, 14.899], [8.337, 7.804, 14.328], [1.772, 7.303, 14.368], [4.484, 0.634, 14.569], [5.34, 4.151, 20.345], [8.336, 3.532, 16.331], [0.331, 3.542, 14.79], [5.292, 6.807, 20.128], [7.295, 8.872, 18.426], [2.43, 3.049, 16.402], [6.654, 1.563, 19.002], [8.221, 6.504, 16.108], [5.394, 9.256, 14.728], [8.701, 2.904, 18.567]]}, "structure_after_r2SCAN": {"cell_angstrom": [10.5, 10.5, 29.0], "elements": "O Si O O O Si Si Si Si O O Si O O O O Si O O O O O O Si O Si O O O O O Si O O O O Si O O Si O O Si O Si Si O O O Si Si Si Si O Si Si O Si O O O Si Si O O O O O O O O O O Hf O O O Hf Hf Hf O O O Hf O O O O Hf Hf Hf Hf O Hf Hf O O O O O Hf Hf O O O Hf Hf Hf O O O O O O O Hf O O O O O O O Hf O O Hf Hf Hf O O Hf O O O O Hf O O O O O O Hf O O O Nb O Lu O O Nb O Nb Lu Lu O O O O O O O O O Nb Lu", "tags": "100111011111110000011000110101110111101010111000010100011101000001110001222211122121211111112122112221212221222211121112211212122111221122112212111111111111111111111111", "positions_angstrom": [[3.783, 7.523, 10.965], [4.524, 10.298, 5.672], [1.972, 4.996, 6.218], [3.198, 0.152, 9.481], [3.382, 4.95, 10.794], [3.017, 1.524, 10.322], [3.104, 3.962, 6.788], [10.105, 6.232, 11.969], [4.994, 8.622, 11.12], [1.091, 8.524, 9.941], [8.285, 6.421, 12.336], [0.811, 9.501, 11.174], [4.318, 2.556, 10.023], [7.62, 3.648, 10.619], [4.598, 0.019, 7.31], [3.506, 0.895, 5.009], [0.924, 6.164, 6.684], [7.426, 4.479, 6.065], [9.435, 8.549, 8.382], [5.862, 5.545, 12.17], [4.687, 9.663, 12.299], [1.912, 10.171, 6.614], [0.801, 6.593, 8.253], [9.848, 1.529, 6.016], [10.258, 7.12, 13.389], [6.964, 6.478, 11.408], [3.828, 8.836, 5.448], [9.378, 1.975, 11.601], [4.62, 3.964, 6.121], [2.896, 1.169, 11.921], [1.745, 6.584, 19.784], [10.487, 7.592, 9.221], [3.237, 8.404, 7.967], [8.085, 3.283, 13.27], [6.445, 7.992, 11.463], [1.413, 6.324, 11.894], [1.847, 4.018, 14.961], [7.57, 10.186, 7.266], [9.918, 4.576, 11.849], [2.565, 8.672, 6.492], [1.994, 2.76, 9.856], [9.697, 3.078, 6.423], [8.746, 3.46, 11.77], [7.156, 9.652, 14.07], [5.182, 6.013, 13.564], [2.15, 1.126, 5.892], [9.974, 0.565, 7.33], [9.91, 5.659, 6.3], [6.497, 2.114, 6.653], [3.275, 3.799, 9.693], [7.138, 0.727, 6.082], [9.647, 0.62, 10.824], [8.919, 4.444, 6.771], [8.658, 4.427, 8.39], [4.135, 9.626, 8.595], [7.324, 4.548, 9.287], [5.272, 9.158, 9.603], [2.994, 6.255, 11.612], [6.092, 4.233, 8.268], [0.76, 0.51, 10.494], [2.488, 2.455, 6.788], [8.942, 10.105, 8.148], [6.124, 3.7, 6.724], [1.508, 7.546, 6.01], [8.492, 1.073, 5.237], [7.072, 6.031, 9.866], [8.686, 0.375, 9.56], [9.801, 6.814, 10.445], [3.309, 4.565, 8.254], [6.03, 0.002, 5.136], [0.724, 1.404, 5.159], [3.603, 6.268, 13.18], [3.605, 2.729, 21.921], [5.355, 3.846, 22.203], [0.108, 5.256, 21.721], [5.348, 5.216, 23.672], [8.667, 6.541, 19.223], [8.947, 7.71, 17.507], [5.182, 8.162, 18.187], [7.108, 1.263, 23.312], [7.106, 0.006, 21.73], [0.724, 0.96, 17.431], [1.854, 10.466, 23.684], [5.313, 2.95, 18.387], [7.102, 7.98, 21.913], [5.328, 9.605, 19.913], [6.162, 6.434, 17.551], [9.016, 1.14, 19.383], [1.805, 7.926, 18.207], [6.934, 5.647, 19.676], [0.064, 5.354, 19.481], [1.976, 2.809, 18.289], [3.593, 5.256, 21.721], [6.782, 5.069, 16.303], [8.859, 3.844, 22.206], [8.852, 5.219, 23.673], [9.381, 8.913, 15.763], [1.719, 1.332, 19.756], [8.86, 10.467, 23.682], [5.356, 10.467, 23.686], [5.353, 9.097, 22.213], [3.526, 5.56, 19.611], [3.602, 0.005, 21.729], [3.826, 1.602, 18.4], [0.108, 2.729, 21.923], [3.599, 6.508, 23.306], [1.856, 3.847, 22.209], [0.117, 0.032, 19.579], [0.107, 0.007, 21.725], [0.101, 7.981, 21.916], [5.359, 2.409, 23.732], [1.848, 7.66, 23.736], [0.17, 3.794, 18.125], [1.508, 8.588, 16.115], [10.435, 9.184, 18.019], [3.606, 1.26, 23.312], [1.802, 9.234, 20.007], [7.064, 4.26, 18.204], [8.87, 4.128, 20.097], [1.858, 2.409, 23.739], [5.353, 7.657, 23.734], [9.456, 1.003, 15.241], [5.434, 4.886, 14.692], [7.1, 6.51, 23.302], [5.672, 3.195, 16.467], [7.098, 5.255, 21.717], [3.404, 0.077, 19.609], [8.853, 9.097, 22.209], [0.107, 1.258, 23.313], [0.193, 6.64, 17.798], [5.913, 7.356, 14.115], [7.333, 10.345, 19.587], [7.109, 2.73, 21.918], [8.849, 7.659, 23.733], [3.431, 9.341, 18.086], [1.848, 4.078, 20.038], [1.851, 9.097, 22.209], [3.601, 7.98, 21.922], [3.523, 6.872, 17.982], [1.523, 0.311, 14.617], [1.852, 5.217, 23.683], [8.856, 2.41, 23.739], [5.45, 9.016, 16.302], [0.101, 6.511, 23.306], [2.861, 3.653, 13.77], [1.736, 5.564, 15.313], [9.726, 9.696, 11.691], [2.93, 10.448, 13.394], [1.756, 9.166, 12.41], [4.328, 2.785, 14.928], [3.444, 8.806, 14.289], [8.975, 9.289, 20.188], [0.368, 10.151, 16.103], [3.572, 4.148, 18.207], [9.186, 2.723, 14.741], [8.325, 7.822, 14.154], [1.764, 7.323, 14.258], [4.49, 0.686, 14.42], [5.349, 4.137, 20.098], [8.392, 3.576, 16.158], [0.329, 3.47, 14.555], [5.29, 6.812, 19.899], [7.288, 8.855, 18.211], [2.429, 3.034, 16.167], [6.664, 1.538, 18.727], [8.224, 6.513, 15.916], [5.433, 9.344, 14.53], [8.709, 2.894, 18.353]]}, "run_times": ["melt and quench of 2 cells with the learned potential PET-MAD, 64 runs (168 atoms): 2,389 to 7,216 s each on 4 vCPUs (AMD EPYC, Intel Xeon).", "r²SCAN relaxation, 128 runs (168 atoms): 129 to 948 s each on 16 vCPUs (AMD EPYC, Intel Xeon).", "HSE06 single point, 4 runs (168 atoms): 418 to 875 s each on 16 vCPUs (AMD EPYC, Intel Xeon)."]}